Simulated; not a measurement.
{"formula": "Sr2LaAg6", "space_group": "P6/mmm", "property": "Bader charges", "method": {"name": "r²SCAN, with Bader's analysis of the density", "program": "our DFT code", "known_error": "In our tests on over 100 crystals, our DFT code's and VASP's mean charges of an element differed by 0.01 e in the median, and by about 0.3 e at most, in perchlorates, where our DFT code's match a calculation with all the electrons."}, "notes": ["A Bader charge is not an oxidation state: in a salt it's usually smaller, and in an alloy it also counts how the atoms share the space.", "Our own script averages the atoms' charges, and gives any maximum of the density on a bond between two like atoms of a non-metal or metalloid to those atoms.", "Electrons between the atoms, as in an electride, count as an atom's unless the density has a maximum there."], "values": {"mean_charges_e": {"Sr": 1.39, "La": 1.52, "Ag": -0.72}, "mean_basin_volumes_Å3": {"Sr": 20.2, "La": 24.7, "Ag": 28.1}}, "structure": {"cell": {"a": 8.27, "c": 3.944}, "sites": [["Sr", "2c", "1/3", "2/3", 0], ["La", "1a", 0, 0, 0], ["Ag", "6k", 0.332, 0, 0.5]], "relaxed_in": "r²SCAN", "starting_structure": "a calculated one from the Alexandria database"}, "ground_state": {"method": "r²SCAN", "program": "our DFT code", "energy_above_hull_meV_per_atom": 22, "magnetic_order": "none"}, "run_times": {"this_property": ["Our DFT code, r²SCAN single point with Bader charges (9 atoms, 468 k-points): 24 s on 4 vCPUs (AMD EPYC)."]}}